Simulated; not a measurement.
{"formula": "Y3Rh2B2N3", "space_group": "I4/mmm", "property": "orbital make-up of the electronic states", "method": {"name": "r²SCAN, with Löwdin's projections of the states", "program": "our DFT code", "known_error": "In our tests on 61 crystals, our DFT code and VASP agreed within 0.05 eV on a centre and 1 point on a share nine times in ten, but another choice of orbitals often changes a share by 10 to 60% of itself, and typically moves a centre by 0.1 eV, or by 0.3 for an early metal's d and 0.7 for a metal's p."}, "notes": ["Our DFT code projects the states on free atoms' orbitals, made orthogonal by Löwdin's method, and our own script averages over energy, so counts and shares are approximate.", "A shell's centre is the mean energy of the middle 80% of its filled states, over all its element's atoms, and its marks are the means around their 10% and 90% points. Its count includes its share of the bonds, so a formally empty shell has one too.", "What a shell has below the lowest energy that is counted, as in the 2s bands of N, O and F, is left out, so its count can be short.", "Energies are from the Fermi level, and states are counted down to −12 eV. A shell may have gaps between its marks, so its centre is a mean and needn't be a level. Weight in a distant band can pull a mark far out, and the centre too.", "Densities of states are of both spins, and are converged to about 5%, except beside narrow peaks and in dips. Those at the Fermi level are averaged over about 0.1 eV, so beside a steep edge they take in its tail.", "The rest of the states lies in shells that aren't named, such as most elements' outer s, or in no orbital, as between the atoms. Most metals' empty p shells aren't projected on, so their neighbours' counts and shares take in part of that weight.", "The d shell of Y is wide enough to take in part of the neighbours' states, so its weight in the filled states and at the Fermi level can be too high."], "values": {"filled_shells": {"Y 4d": {"electrons_per_atom": 1.5, "centre_eV": -3.59, "lower_mark_eV": -6.4, "upper_mark_eV": -1.3}, "Rh 4d": {"electrons_per_atom": 8.2, "centre_eV": -3.21, "lower_mark_eV": -6.3, "upper_mark_eV": -1.1}, "B 2p": {"electrons_per_atom": 2.1, "centre_eV": -4.66, "lower_mark_eV": -6.7, "upper_mark_eV": -0.9}, "N 2p": {"electrons_per_atom": 4.1, "centre_eV": -3.94, "lower_mark_eV": -6.4, "upper_mark_eV": -2.2}}, "states_at_the_fermi_level_per_eV_per_atom": 0.26, "mean_states_per_eV_per_atom_in_ranges_from_the_fermi_level": {"−1.5 to 0 eV": 0.31, "−0.3 to 0 eV": 0.27, "0 to 0.3 eV": 0.15, "0 to 1.5 eV": 0.24}, "shares_at_the_fermi_level_percent": {"Rh 4d": 35, "B 2p": 24, "Y 4d": 23, "N 2p": 9, "the rest": 9}, "states_at_the_fermi_level_per_eV_per_atom_of_its_element": {"Y 4d": 0.2, "Rh 4d": 0.45, "B 2p": 0.31, "N 2p": 0.077}}, "structure": {"cell": {"a": 3.635, "c": 19.883}, "sites": [["Y", "2a", 0, 0, 0], ["Y", "4e", 0, 0, 0.3798], ["Rh", "4d", 0, 0.5, 0.25], ["B", "4e", 0, 0, 0.1906], ["N", "2b", 0, 0, 0.5], ["N", "4e", 0, 0, 0.1157]], "relaxed_in": "r²SCAN", "starting_structure": "a calculated one from the Alexandria database"}, "ground_state": {"method": "r²SCAN", "program": "our DFT code", "energy_above_hull_meV_per_atom": 16, "magnetic_order": "none"}, "notes_on_the_results": {"notes": ["Within 1.5 eV of the Fermi level the density of states, per eV and atom and averaged over about 0.1 eV, is highest (0.54) at the lower end of that range. Within 1.5 eV of the Fermi level it is lowest (0.13) at +0.25 eV."]}, "run_times": {"this_property": ["Our DFT code, r²SCAN single point with density of states (10 atoms, 10×10×10 k-mesh, 18×18×18 k-mesh for the density of states): 32 s on 16 vCPUs (AMD EPYC)."]}}